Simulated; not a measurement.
{"formula": "GaAlF6", "space_group": "R-3", "property": "doping limits", "method": {"name": "r²SCAN supercells of the charged native defects, at one k-point, corrected for their size, and set against HSE06's band edges", "program": "VASP 6.6.1, with our DFT code for the band edges and the permittivity, and pydefect 0.10.1 for the correction", "known_error": "Where two crystals' limits differed by 0.75 eV or more, the one with the lower value had reached the higher measured carrier density in 26 of 26 p-type pairs, mostly against three oxides, and 36 of 47 n-type ones, and in wide gaps the limits can be too hopeful by 0.7 eV or more."}, "notes": ["The limits are from vacancies of Ga, Al and F; interstitial Ga, Al and F; the antisites F on Ga, F on Al, Ga on F, Al on F and Ga on Al. Net charges are in brackets, with any spin. With its electrons paired, each is taken at its usual charges, or, if it has none, at growing charges of both signs, up to one that is too great for it, and beyond 4 only as far as its ions' full charges lead. Unpaired electrons are tried where one of those states has a level for them. A listed state needn't be the defect's stable one anywhere in the gap, and at a high charge may include carriers that the host traps beside it. The supercell has 64 atoms, and its images lie 9.8 Å apart. There, at one mean-value k-point, away from Γ, VASP relaxed 82 defect structures with PBEsol, and then, with r²SCAN, each defect's best at each charge that it held. A relaxation stops, often at its first step in the second functional, once it is predicted to gain under 4 meV more in the first or 8 meV in the second, and that gain is counted. One that runs out of steps may have up to 50 meV left. The size correction (after Kumagai and Oba) uses a static permittivity of 5.2 to 5.7 by axis.", "A limit is the Fermi level at which the first of these native defects costs nothing, and says nothing of whether a dopant dissolves or is shallow. The growth may be as rich in F as the element is at 0 K, and isn't limited by the hot gas.", "The remaining notes are on the crystal's structure and ground state.", "The gap of a halide in r²SCAN is typically 25 to 35% too narrow, by our tests."], "caution": "Some of these results are doubtful; see the notes after them.", "structure": {"cell": {"a": 4.903, "c": 12.792}, "sites": [["Ga", "3a", 0, 0, 0], ["Al", "3b", 0, 0, 0.5], ["F", "18f", 0.0082, 0.3986, 0.2481]], "relaxed_in": "r²SCAN", "starting_structure": "a calculated one from the Alexandria database"}, "values": {"host_band_gap_eV": 8.92, "p_type_limit_above_valence_band_eV": 0.26, "n_type_limit_below_conduction_band_eV": 0.03, "growth_for_these_limits": "the best for each doping", "are_only_lower_bounds": true}, "ground_state": {"method": "r²SCAN", "program": "our DFT code", "energy_above_hull_meV_per_atom": 4, "magnetic_order": "none"}, "notes_on_the_results": {"notes": ["Aligned by the mean electrostatic potential, HSE06's valence-band top lies 1.15 eV below r²SCAN's, and its conduction-band bottom 0.36 eV above r²SCAN's, whose gap is 7.41 eV with the supercell's settings. The chemical potentials are bounded by the crystal's competing phases, calculated in our DFT code with r²SCAN at 0 K. Any lower form of its own formula is ignored. These energies put the crystal 4 meV per atom above its competing phases of other formulas, which is within the functional's error, so it is taken as level with them, which narrows the chemical potentials' range or fixes them.", "p-type limit: 0.26 eV, counted from the valence-band top into the gap. With the Fermi level there, the F vacancy (+) costs nothing. This is with chemical potentials, counted from the elements at 0 K, of −11.61 eV for Ga, −15.48 eV for Al and 0.00 eV for F, in equilibrium with F₂, solid AlF₃ from the Materials Project and solid GaF₃ from the Materials Project.", "In that growth, with the Fermi level at the valence-band top, the formation energies, in the order in which the donors would pin it, are −0.26 eV for the F vacancy (+), −0.05 eV for interstitial Ga (3+), −0.03 eV for interstitial Al (3+), 0.15 eV for interstitial F (+), 1.17 eV for Ga on F (4+), 1.33 eV for Al on F (4+), 1.49 eV for F on Ga (3+, spin 1/2), 1.24 eV for F on Al (2+, spin 1), 2.52 eV for F on Ga (2+, spin 1), 5.14 eV for Ga on F (3+, spin 1/2), 2.09 eV for F on Al (+, spin 1/2), 6.56 eV for Al on F (3+, spin 1/2), 4.43 eV for interstitial Ga (2+, spin 1/2), 2.47 eV for F on Ga (+, spin 5/2), 5.32 eV for interstitial Al (2+, spin 1/2), 7.68 eV for Ga on F (2+), 10.15 eV for Al on F (2+), 8.84 eV for interstitial Ga (+), 13.51 eV for Ga on F (+, spin 1/2) and 16.76 eV for Al on F (+, spin 1/2). Where a defect costs more at a greater charge, by these energies it never takes that charge with the Fermi level in the gap. Around the F vacancy (+), its nearest Al (at first 1.81 Å away) moves about 0.25 Å outwards, and its nearest Ga (at first 1.89 Å away) moves about 0.3 Å outwards.", "n-type limit: 0.03 eV, counted from the conduction-band bottom into the gap. With the Fermi level there, the Al vacancy (3−) and the F vacancy (−) cost nothing. This is with chemical potentials, counted from the elements at 0 K, of 0.00 eV for Ga, −3.87 eV for Al and −3.87 eV for F, in equilibrium with elemental Ga, solid AlF₃ from the Materials Project and solid GaF₃ from the Materials Project.", "In that growth, with the Fermi level at the conduction-band bottom, the formation energies, in the order in which the acceptors would pin it, are −0.08 eV for the Al vacancy (3−), −0.02 eV for the F vacancy (−), 0.56 eV for the Ga vacancy (3−), 1.47 eV for F on Al (4−), 1.04 eV for Ga on Al (2−), 0.69 eV for Ga on Al (−, spin 1/2), 0.73 eV for interstitial F (−), 3.41 eV for Ga on F (4−), 2.59 eV for Ga on F (3−, spin 1/2), 3.08 eV for Ga on F (2−), 4.90 eV for F on Al (3−, spin 1/2), 7.06 eV for Al on F (4−), 5.68 eV for F on Ga (3−, spin 1/2), 4.04 eV for the Al vacancy (2−, spin 1/2), 8.18 eV for F on Ga (4−), 6.36 eV for Al on F (3−, spin 1/2), 4.42 eV for the Ga vacancy (2−, spin 1/2), 5.91 eV for Al on F (2−), 3.48 eV for Ga on F (−, spin 1/2), 8.36 eV for F on Al (2−), 8.66 eV for F on Ga (2−), 7.05 eV for Al on F (−, spin 1/2), 13.23 eV for F on Al (−, spin 1/2) and 13.37 eV for F on Ga (−, spin 1/2). Where a defect costs more at a greater charge, by these energies it never takes that charge with the Fermi level in the gap. For a lower form of F on Ga (4−) there is only a rough estimate from PBEsol, by which it would pin the Fermi level later. Around the Al vacancy (3−), its 6 nearest F (at first 1.81 Å away) move about 0.2 Å outwards.", "HSE06 often falls short in a gap this wide. DD-RSH-CAM, a hybrid whose exact exchange follows the crystal's screening in r²SCAN, puts the band edges 13.6 eV apart, by our DFT code and without spin–orbit coupling. With its edges in place of HSE06's, the same defects would give a p-type limit of 3.66 eV and an n-type limit of 1.35 eV. That can't be trusted across so large a difference, but the limits from HSE06 are probably too hopeful.", "F on Ga (4+), F on Al (4+) and F on Al (3+) are left out, since each doesn't hold that charge here, and takes electrons from the valence band or from distant atoms. Whether a defect holds a charge was tested only in PBEsol or r²SCAN, so a state that is left out might be held with the Fermi level between r²SCAN's band edge and HSE06's. The p-type limit lies beyond r²SCAN's own band edge, so such a state could pin the Fermi level sooner. One of the runs for F on Ga (+, spin 5/2) gave no usable energy, so a cheaper form may have been missed. A hole or an electron in a wide orbital that is made of a band's own states is taken to move with that band's edge from r²SCAN to HSE06. The formation energies above include that change, which is 0.36 eV for Ga on Al (−, spin 1/2).", "A self-trapped hole in the perfect crystal, which isn't counted here, costs nothing with the Fermi level 1.74 eV above the valence-band top, so by this method it pins the Fermi level there first.", "A self-trapped electron in the perfect crystal, which isn't counted here, costs nothing with the Fermi level 0.82 eV below the conduction-band bottom, so by this method it pins the Fermi level there first."]}, "run_times": {"this_property": ["Our DFT code, r²SCAN single point (8 atoms, 100 k-points): 5 s on 4 vCPUs (AMD EPYC).", "Our DFT code, HSE06 single point with band energies (8 atoms, 4×4×4 k-mesh, bands at 1 k-point): 15 s on 16 vCPUs (AMD EPYC).", "Our DFT code, r²SCAN single point with band energies (8 atoms, 6×6×6 k-mesh, bands at 4 k-points): 6 s on 4 vCPUs (AMD EPYC).", "Our DFT code, r²SCAN DFPT Γ-point phonons, permittivity and Born charges with their ground state (8 atoms, 100 k-points, further k-points of its own for the field's response): 11 s on 16 vCPUs (AMD EPYC).", "pydefect, finite-size charge corrections, 129 runs: 2 to 3 s each on 4 vCPUs, summing to 4.6 min.", "Our DFT code, r²SCAN DFPT permittivity and Born charges with their ground state (8 atoms, 100 k-points, further k-points of its own for the field's response): 11 s on 4 vCPUs (AMD EPYC).", "Our DFT code, RPA@r²SCAN dielectric matrix at one q-point with its ground state (8 atoms, 9 k-points, 797 empty bands, 150 eV screening cutoff): 22 s on 4 vCPUs (Intel Xeon).", "Our DFT code, DD-RSH-CAM single point (8 atoms, 4×4×4 k-mesh): 10 s on 16 vCPUs (AMD EPYC).", "Our DFT code, DD-RSH-CAM's screened stand-in single point with band energies (8 atoms, 4×4×4 k-mesh, bands at 1 k-point): 13 s on 16 vCPUs (AMD EPYC).", "Its runs, timed or not, include those on the perfect crystal, and any on an element, but not those behind its hull of competing phases."]}}